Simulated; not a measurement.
{"formula": "Ca3Pd7In2", "space_group": "R-3m", "property": "orbital make-up of the electronic states", "method": {"name": "r²SCAN, with Löwdin's projections of the states", "program": "our DFT code", "known_error": "In our tests on 61 crystals, our DFT code and VASP agreed within 0.05 eV on a centre and 1 point on a share nine times in ten, but another choice of orbitals often changes a share by 10 to 60% of itself, and typically moves a centre by 0.1 eV, or by 0.3 for an early metal's d and 0.7 for a metal's p."}, "notes": ["Our DFT code projects the states on free atoms' orbitals, made orthogonal by Löwdin's method, and our own script averages over energy, so counts and shares are approximate.", "A shell's centre is the mean energy of the middle 80% of its filled states, over all its element's atoms, and its marks are the means around their 10% and 90% points. Its count includes its share of the bonds, so a formally empty shell has one too.", "Energies are from the Fermi level, and states are counted down to −12 eV, or −17 for In 5s and In 5p. A shell may have gaps between its marks, so its centre is a mean and needn't be a level. Weight in a distant band can pull a mark far out, and the centre too.", "Densities of states are of both spins, and are converged to about 5%, except beside narrow peaks and in dips. Those at the Fermi level are averaged over about 0.1 eV, so beside a steep edge they take in its tail.", "The rest of the states lies in shells that aren't named, such as most elements' outer s, or in no orbital, as between the atoms. Most metals' empty p shells aren't projected on, so their neighbours' counts and shares take in part of that weight.", "The empty d shell of Ca is projected on for the shares, and not for the counts.", "The d shell of Ca is wide enough to take in part of the neighbours' states, so its weight at the Fermi level can be too high.", "These states are calculated without spin–orbit coupling, which would split In 5p."], "values": {"filled_shells": {"Pd 4d": {"electrons_per_atom": 9.5, "centre_eV": -2.81, "lower_mark_eV": -4.2, "upper_mark_eV": -1.3}, "In 5s": {"electrons_per_atom": 1.2, "centre_eV": -6.05, "lower_mark_eV": -8.3, "upper_mark_eV": -1.1}, "In 5p": {"electrons_per_atom": 2.2, "centre_eV": -3.37, "lower_mark_eV": -6.3, "upper_mark_eV": -0.4}}, "states_at_the_fermi_level_per_eV_per_atom": 0.4, "mean_states_per_eV_per_atom_in_ranges_from_the_fermi_level": {"−1.5 to 0 eV": 0.58, "−0.3 to 0 eV": 0.45, "0 to 0.3 eV": 0.38, "0 to 1.5 eV": 0.41}, "shares_at_the_fermi_level_percent": {"Pd 4d": 33, "In 5p": 22, "Ca 3d": 16, "In 5s": 3, "the rest": 26}, "states_at_the_fermi_level_per_eV_per_atom_of_its_element": {"Ca 3d": 0.26, "Pd 4d": 0.23, "In 5s": 0.08, "In 5p": 0.54}}, "structure": {"cell": {"a": 5.624, "c": 25.78}, "sites": [["Ca", "3a", 0, 0, 0], ["Ca", "6c", 0, 0, 0.14], ["Pd", "3b", 0, 0, 0.5], ["Pd", "18h", 0.1658, 0.8342, 0.2497], ["In", "6c", 0, 0, 0.3335]], "relaxed_in": "r²SCAN", "starting_structure": "a calculated one from the Alexandria database"}, "ground_state": {"method": "r²SCAN", "program": "our DFT code", "energy_above_hull_meV_per_atom": 46, "magnetic_order": "none"}, "notes_on_the_results": {"notes": ["Within 1.5 eV of the Fermi level the density of states, per eV and atom and averaged over about 0.1 eV, is highest (1.17) at the lower end of that range. Within 1.5 eV of the Fermi level it is lowest (0.38) at +0.25 eV."]}, "run_times": {"this_property": ["Our DFT code, r²SCAN single point with density of states, 2 runs (12 atoms, 8×8×8 k-mesh, 14×14×14 k-mesh for the density of states): 37 to 46 s each on 16 vCPUs (AMD EPYC).", "Of these, the runs added for the analysis of the shells (methods run: r²SCAN) used 12 vCPU-minutes.", "Of these, the runs added for the analysis of the Fermi level (methods run: r²SCAN) used 9.9 vCPU-minutes.", "A calculation may also rest on runs that weren't added for it."]}}